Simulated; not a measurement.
{"formula": "CaFeTi(PO4)3", "space_group": "R3c", "property": "lattice thermal conductivity", "of": {"temperature_K": 300}, "method": {"name": "the phonons' Boltzmann equation with three-phonon, four-phonon and isotope scattering but none by spins, and wave-like tunnelling between branches, on forces from r²SCAN+U", "program": "The DFT code, and phono3py 4.13, with our own scripts for the force constants, the four-phonon rates and the isotopes' scattering", "known_error": "In our test of r²SCAN near 300 K on 44 crystals that are bonded in three dimensions, it lay typically 13% above single crystals' measured values and 50% above polycrystals', and one in ten was off by a factor of 2. None of those was a metal or a magnet, or held hydrogen. Our first tests had four-phonon rates from the quartic constants alone. With this record's method, on r²SCAN's or r²SCAN+rVV10's forces from the DFT code, 68 crystals' conductivities near 300 K lay a median of 12% above their measured values, and missed them by a factor of 1.3 on average. Most of those have no molecular ion."}, "notes": ["The crystal is taken as perfectly ordered, and any mixing of its elements on one kind of site, as in a solid solution, would usually lower the conductivity, and greatly if their masses differ widely.", "The conductivity is a mean over directions, for the perfect lattice as it is at 0 K, whether or not that survives to this temperature.", "The force constants were fitted to the forces in 48 randomly displaced supercells, with Born charges found by perturbation theory with PBEsol+U, on the crystal as relaxed in that, with a U of 3.5 eV on Fe.", "The forces are those of the antiferromagnetic state that was calculated, at 0 K. Heat that the spins carry is left out, and so is their scattering of phonons. That scattering would lower the lattice's part, above all where the spins are disordered. In our test at 300 K, MnF₂, MnO and MnTe, and NiO and Fe₂O₃ with a U, came out at 0.7 to 1.4 times their measured conductivities, but Cr₂O₃ at 3.4 times.", "The strongest bonds set the cubic forces' share, which says little of a loosely held atom.", "The carriers' medians are weighted by the heat that each mode carries, and that of the free path needn't be the product of the other two. These medians follow whichever modes still carry the heat, so more scattering can raise them.", "Branches are counted from the lowest at each wavevector.", "The phonons' mesh has 225 wavevectors, and a listed mode's share of the heat is that of all its equivalent wavevectors together. The modes nearest Γ also stand for the longer waves that the mesh misses, so their shares, and those of the lowest frequencies, depend on the mesh. The four-phonon rates are sampled at random, so the lifetime and share of a mode that is scattered mostly that way can be far off.", "Tunnelling between branches is in the conductivity, and is left out of the shares of the heat and of the medians.", "An element's sites are numbered in the order in which the structure lists them.", "The heat capacity and the diffusivity too are the vibrations' alone.", "Wavevectors q are in the reciprocal axes of the conventional cell.", "The remaining notes are on the crystal's structure and ground state.", "In our tests on oxides, the gap in r²SCAN with a U missed measured ones by 0.5 eV on average, and was about as often too wide as too narrow.", "r²SCAN+U can choose the wrong magnetic order, or give one to a crystal that really has none."], "structure": {"cell": {"a": 8.578, "c": 21.729}, "sites": [["Ca", "6a", 0, 0, 0], ["Fe", "6a", 0, 0, 0.145], ["Ti", "6a", 0, 0, 0.3508], ["P", "18b", 0.043, 0.375, 0.4137], ["O", "18b", 0.0099, 0.1995, 0.6891], ["O", "18b", 0.0288, 0.1879, 0.4143], ["O", "18b", 0.1524, 0.4721, 0.4722], ["O", "18b", 0.1631, 0.4791, 0.7487]], "relaxed_in": "r²SCAN+U (U = 2.5 eV on Fe and 1.4 eV on Ti)", "starting_structure": "a calculated one from the Materials Project"}, "values": {"conductivity_W_per_m_K": 2.1, "conductivity_by_axis_W_per_m_K": {"a": 2.3, "b": 2.3, "c": 1.9}, "isotopically_pure_conductivity_W_per_m_K": 2.2, "conductivity_in_100_nm_grains_W_per_m_K": 1.9, "conductivity_by_axis_within_one_100_nm_grain_W_per_m_K": {"a": 2.0, "b": 2.0, "c": 1.7}, "frequency_below_which_heat_is_carried_in_100_nm_grains_cm-1": {"50%": 82, "90%": 285}, "percent_of_heat_by_the_lowest_three_branches_in_100_nm_grains": 43, "lattice_thermal_diffusivity_mm2_per_s": 1.0, "isochoric_heat_capacity_MJ_per_m3_K": 2.13, "heat_carriers": {"median_free_path_nm": null, "median_speed_km_per_s": 3.3, "median_lifetime_ps": null, "percent_of_heat_capacity_that_carries_half_the_heat": null}, "frequency_below_which_heat_is_carried_cm-1": {"50%": 69, "90%": 239}, "percent_of_heat_by_frequency_cm-1": {"0 to 50": 41, "50 to 100": 24, "100 to 150": 15, "150 to 200": 8, "200 to 250": 3, "250 to 300": 2, "300 to 350": 2, "350 to 400": 2, "over 400": 3}, "percent_of_heat_by_branch": {"1": 20, "2": 28, "3": 3, "4": 5, "5": 1, "6": 4, "7 to 108": 38}, "modes_that_carry_the_most_heat": [{"branch": 2, "at": "q = (1/5, 0, 0)", "equivalent_wavevectors": 6, "frequency_cm-1": 40, "speed_km_per_s": 4.3, "lifetime_ps": null, "percent_of_heat": null}, {"branch": 1, "at": "q = (1/5, 0, 0)", "equivalent_wavevectors": 6, "frequency_cm-1": 38, "speed_km_per_s": 4.0, "lifetime_ps": null, "percent_of_heat": null}, {"branch": 2, "at": "q = (0, 1/5, 1/3)", "equivalent_wavevectors": 6, "frequency_cm-1": 43, "speed_km_per_s": 3.9, "lifetime_ps": null, "percent_of_heat": null}, {"branch": 1, "at": "q = (1/5, 0, 1/3)", "equivalent_wavevectors": 6, "frequency_cm-1": 45, "speed_km_per_s": 4.1, "lifetime_ps": null, "percent_of_heat": null}, {"branch": 2, "at": "q = (1/5, 0, 1/3)", "equivalent_wavevectors": 6, "frequency_cm-1": 46, "speed_km_per_s": 4.1, "lifetime_ps": null, "percent_of_heat": null}, {"branch": 4, "at": "q = (1/5, 0, 0)", "equivalent_wavevectors": 6, "frequency_cm-1": 71, "speed_km_per_s": 6.3, "lifetime_ps": null, "percent_of_heat": null}, {"branch": 1, "at": "q = (0, 1/5, 1/3)", "equivalent_wavevectors": 6, "frequency_cm-1": 42, "speed_km_per_s": 3.6, "lifetime_ps": null, "percent_of_heat": null}, {"branch": 3, "at": "q = (0, 0, 1/3)", "equivalent_wavevectors": 2, "frequency_cm-1": 42, "speed_km_per_s": 8.2, "lifetime_ps": null, "percent_of_heat": null}], "heat_capacity_weighted_anharmonic_linewidth_percent_of_frequency": 3.1, "cubic_forces_at_classical_thermal_displacements_percent_of_harmonic": 13, "four_phonon_percent_of_heat_carrying_phonons_scattering": 16, "tunnelling_percent_of_conductivity": 35}, "ground_state": {"method": "r²SCAN+U", "program": "dft", "energy_above_hull_meV_per_atom": 0, "magnetic_order": "antiferromagnetic"}, "notes_on_the_results": {"notes": ["The isotopes' scattering is by Tamura's formula, with each atom's density of modes from our own sum over 9,259 wavevectors, in place of phono3py's widths.", "The four-phonon rates are our own sum of the golden rule. Beside the quartic constants, their amplitude has the cubic ones in second order, which cancel much of the quartic term where stiff bonds swing.", "Resonances, which the three-phonon rates already count, are subtracted from the four-phonon ones, and a rate that then falls below zero is set to zero.", "The mean conductivity may not be converged, since in the relaxation-time approximation it changes by 19% between a coarser mesh of phonons and this one.", "The conductivity along c may not be converged, since the mesh of phonons has no more wavevectors along c than the coarser one that checks it.", "The values along a and b are rough, since in the relaxation-time approximation they change by 32% between a coarser mesh of phonons and this one.", "In a piezoelectric crystal single modes' lifetimes are sensitive to the dynamical quadrupoles, which are left out. So the listed modes have no lifetimes or shares of the heat, and only the speed is given for the carriers.", "The conductivity would be 16% higher without four-phonon scattering, and unchanged in the relaxation-time approximation.", "Our own correction for the longest sound waves, which phono3py's mesh samples poorly, gives 11% of the conductivity.", "The grains' walls are taken to scatter every phonon. The conductivity in grains includes 0.75 W/(m K) of tunnelling, which was calculated again with the walls' scattering added to the modes' widths. The values by axis within one grain include tunnelling.", "Tunnelling isn't calculated again for the mean values without four-phonon scattering and with one isotope of each element, but is held at 0.75 W/(m K).", "By the fitted force constants, the lowest optical mode at Γ is 51 cm⁻¹, moving the atoms mostly perpendicular to c, with 100% of its kinetic energy on O (38% on O4 and 32% on O2); and the lowest mode of the waves that double the cell, at q = (0, 1/2, 1), is 53 cm⁻¹, with 64% of its kinetic energy on O (33% on O1 and 17% on O3), 19% on Ca and 12% on Fe. A mode can be low because its atoms are heavy, so these shares needn't show which atom is held most loosely.", "A separate calculation of its harmonic spectrum, by frozen waves, found no imaginary mode at its own wavevectors."]}, "run_times": {"this_property": ["Drawing of randomly displaced supercells: 4 s on 4 vCPUs (AMD EPYC).", "r²SCAN+U single point, 52 runs (spin-polarised): from 14 s (108 atoms, 2 k-points) to 90 s (180 atoms, 4 k-points) on 16 vCPUs, summing to 39 min.", "PBEsol+U single point (36 atoms, 3×3×3 k-mesh, spin-polarised): 34 s on 4 vCPUs (AMD EPYC).", "PBEsol+U single point (36 atoms, 108 k-points, spin-polarised): 29 s on 16 vCPUs (AMD EPYC).", "PBEsol+U relaxation (36 atoms, 3×3×3 k-mesh, spin-polarised, 6 steps): 24 s on 16 vCPUs (AMD EPYC).", "PBEsol+U single point with band energies, 2 runs (36 atoms, 108 k-points, spin-polarised): 33 s (bands at 3 k-points) and 42 s (bands at 43 k-points) on 16 vCPUs (AMD EPYC).", "PBEsol+U DFPT permittivity and Born charges with their ground state (36 atoms, 50 k-points, further k-points of its own for the field's response, spin-polarised): 1.7 min on 16 vCPUs (AMD EPYC).", "phono3py and our own script, phonon Boltzmann transport with three-phonon scattering and randomly sampled four-phonon processes, after a fit of force constants to given forces (36 atoms, 225 three-phonon q-points): 17 min on 16 vCPUs (AMD EPYC).", "Together these used 16 vCPU-hours."]}}